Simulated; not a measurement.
{"formula": "MgSe", "space_group": "F-43m", "property": "infrared spectrum", "method": {"name": "r²SCAN+rVV10, from the harmonic vibrations at Γ and the Born charges, with the response to a field in r²SCAN", "program": "dft", "known_error": "In our tests of r²SCAN on 200 measured infrared and Raman lines of 41 crystals, half of the frequencies were within 1.6% and nine in ten within 7%, soft ones worst, but no intensity was compared with a measurement."}, "notes": ["By symmetry, the optical modes are T2, seen in both Raman and infrared spectra.", "The lines are at their harmonic, transverse frequencies. Stability away from Γ wasn't calculated. Intensities are areas, averaged over directions and for a mole of the formula as it's written. A relative one has the largest as 100. Only the main shares of the kinetic energy are given.", "The remaining notes are on the crystal's structure and ground state.", "The gap in r²SCAN+rVV10 is typically 20 to 30% too narrow, by our tests."], "values": {"infrared_active_lines": 1, "strongest_line_cm-1": 277, "its_intensity_km_per_mol": 561, "total_intensity_km_per_mol": 561, "highest_polar_longitudinal_frequency_cm-1": 345, "lines": [{"frequency_cm-1": 277, "symmetry": "T2", "relative_intensity": 100, "raman_active": true, "kinetic_energy": "Mg 76%, Se 24%"}]}, "structure": {"cell": {"a": 5.929}, "sites": [["Mg", "4a", 0, 0, 0], ["Se", "4c", 0.25, 0.25, 0.25]], "relaxed_in": "r²SCAN+rVV10", "starting_structure": "a calculated one from the Open Quantum Materials Database"}, "ground_state": {"method": "r²SCAN+rVV10", "program": "dft", "energy_above_hull_meV_per_atom": 24, "magnetic_order": "none"}, "notes_on_the_results": {"notes": ["The Born charges, as means over directions and each element's atoms, are 1.89 for Mg and −1.89 for Se. A flat surface's strongest phonon polariton, at which the permittivity is −1, lies at 333 cm⁻¹.", "The remaining notes are on the crystal's structure and ground state.", "The crystal lies 24 meV per atom above another structure of this formula, a measured one (COD 9008673) in space group Fm-3m."]}, "run_times": {"this_property": ["r²SCAN+rVV10 finite-difference Γ-point phonons with their ground state (2 atoms, 6×6×6 k-mesh): 11 s on 4 vCPUs (AMD EPYC).", "r²SCAN DFPT permittivity and Born charges with their ground state (2 atoms, 6×6×6 k-mesh, 6×6×6 k-mesh for the field's response in a reduced basis): 12 s on 4 vCPUs (AMD EPYC).", "Together these used 92 vCPU-seconds."]}}